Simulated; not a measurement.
{"formula": "SrZnSnF6", "space_group": "P312", "property": "refractive index and optical absorption", "method": {"name": "r²SCAN by independent particles, moved to HSE06's gap, without excitons, local fields, phonons or spin–orbit coupling", "program": "dft", "known_error": "In our tests on 54 crystals with direct gaps over 1.2 eV, it missed the refractive index measured below the gap by 3% on average, while Abbe numbers were about a quarter too high, and absorption near the edge was often only half the measured."}, "notes": ["The onsets rest on HSE06's gap, which is too narrow in such halides, and leave out excitons, which lower a real edge and so take back part of that error. In our tests on five, that gap lay from 1.5 eV under the measured edge of absorption to 0.3 above it.", "The remaining notes are on the crystal's structure and ground state.", "The gap of a halide in r²SCAN is typically 25 to 35% too narrow, by our tests."], "structure": {"cell": {"a": 5.808, "c": 4.974}, "sites": [["Sr", "1a", 0, 0, 0], ["Zn", "1c", "1/3", "2/3", 0], ["Sn", "1f", "2/3", "1/3", 0.5], ["F", "6l", 0.0329, 0.3791, 0.2282]], "relaxed_in": "r²SCAN", "starting_structure": "a calculated one from the Alexandria database"}, "values": {"refractive_index_at_long_wavelengths": 1.63, "electronic_permittivity": 2.66, "refractive_index_at_589_nm": 1.66, "refractive_index_at_589_nm_by_polarisation": {"across c": 1.67, "along c": 1.65}, "birefringence_at_long_wavelengths": 0.016, "birefringence_at_589_nm": 0.015, "abbe_number": 29, "onset_of_direct_absorption_at_1_per_μm_eV": 5.08, "onset_above_band_gap_eV": 0.32, "onset_of_direct_absorption_at_10_per_μm_eV": 5.21, "direct_absorption_at_589_nm_per_μm": 0, "efficiency_of_an_ideal_solar_cell_0.5_μm_thick_by_direct_absorption_percent": 0.0}, "ground_state": {"method": "r²SCAN", "program": "dft", "energy_above_hull_meV_per_atom": 151, "magnetic_order": "none"}, "notes_on_the_results": {"notes": ["Every transition is moved up by 0.88 eV, which makes the least direct gap 5.07 eV, as in HSE06. The band gap in HSE06 is 4.75 eV, and without phonons nothing is absorbed between the two.", "The transition across r²SCAN's least direct gap, at A, is allowed: its Kane energy 2|p|²/m is 2.49 eV, as a mean over polarisations (0.00 across c and 7.5 along c).", "The polarisations' onsets lie close together: their spread, from where one reaches 1 per μm to where all do, is 0.07 eV.", "Up to 12 eV, the mean ε₂, smoothed by 0.1 eV, has peaks of 2.9 at 5.9 eV, 2.6 at 6.5 eV and 2.3 at 8.6 eV."]}, "run_times": {"this_property": ["HSE06 single point with band energies (9 atoms, 4×4×4 k-mesh, bands at 2 k-points): 18 s on 16 vCPUs (AMD EPYC).", "r²SCAN single point with independent-particle optics (9 atoms, 150 k-points, 75 bands, k·p interpolation between the k-points): 32 s on 4 vCPUs (AMD EPYC).", "r²SCAN single point with independent-particle optics (9 atoms, 150 k-points, 1 k-point for the optics, 23 empty bands): 12 s on 4 vCPUs (AMD EPYC).", "Together these used 7.7 vCPU-minutes."]}}